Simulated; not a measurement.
{"material": "bilayer NbSe₂Br₂", "family": "van der Waals bilayers", "design": {"layer": "NbSe2Br2"}, "joint": "bilayer NbSe₂Br₂", "method": "Two layers in vacuum, at 0 K, with their atoms and lattice relaxed in r²SCAN+rVV10 (PAW, 500 eV, and 700 eV for the lattice). They are also pressed up to 1.2 Å closer and relaxed again, and the lower minimum is kept. Stiffnesses are those between the layers' centres of mass, with each plane of atoms free to move as a whole, and that for shear is the mean of two directions. The parted layers keep the joint's lattice. Where a crystal has two unlike gaps that alternate, only one is calculated. Band gaps are found on a k-mesh, where any spin–orbit shift is r²SCAN's, and any shift to HSE06 is interpolated from a mesh that may be coarser. Energies and forces have no spin–orbit coupling or dipole correction. No other stacking, magnetic order or charge-density wave is sought.", "check_against_measurements": {"summary": "Against the shear modes of few-layer graphene, hBN and 18 stacks of chalcogenides, measured by Raman scattering or pump and probe, the mean shear stiffness was 38% off in a change between two of them, and it met the check's bar only without Bi₂Te₃ (Zhao et al., 2014), which had been set aside beforehand. It was too low in every case, and by 26 to 62% in the tellurides, among them MnBi₂Te₄ (Bartram et al., 2022), the only magnet or ternary, and one crystal's softer direction was threefold off (Froehlicher et al., 2017). Against breathing modes the normal stiffness was too low in 17 of 20 crystals, and most of its error is from Bi₂Te₃ and MnBi₂Te₄, whose measurements others contradict. The gap was 0.15 Å wider on average than 26 bulk crystals' (Crystallography Open Database), or 0.08 Å without the four whose outermost atoms are pnictogens. The work of separation missed its bar, and at 0.19 J/m² off in a change did no better than predicting none.", "properties": {"shear stiffness": {"bar": "met", "least_change_taken_as_resolved": "40%"}, "normal stiffness": {"bar": "missed, with an error in a change of 76% on all 20 crystals, against a bar of 28%, and 104% for predicting no change", "least_change_taken_as_resolved": "80%"}, "gap between the layers": {"bar": "missed, with an error in a change of 0.33 Å, against a bar of 0.15, and 0.64 for predicting no change", "least_change_taken_as_resolved": "0.35 Å"}}, "failed": {"work of separation": "an error in a change of 0.19 J/m², against a bar of 0.10 and 0.19 for predicting no change"}}, "start": "The layers began as they lie in a library's structure of the crystal, which a learned potential had relaxed. Their gap began at 2.67 Å. Once relaxed, they were pressed 1.2 Å closer and relaxed again, which led to the same energy, within 0.002 J/m².", "spins": "The calculation has no spin polarisation.", "k_mesh": [10, 9], "values": {"normal_stiffness_GPa_per_nm": 42.3, "breathing_mode_per_cm": 26.1, "breathing_mode_share_of_rigid_motion": 0.99, "shear_stiffness_GPa_per_nm": 11.7, "shear_modes_per_cm": [12.0, 15.3], "gap_between_outermost_nuclei_angstrom": 2.332, "nearest_atoms": "Br–Se", "nearest_distance_angstrom": 3.61, "work_of_separation_J_per_m2": 0.233, "rigid_pull_angstrom_and_J_per_m2": [[-0.3585, 0.04], [-0.1785, 0.0083], [0.0015, 0.0], [0.1815, 0.0061], [0.3615, 0.0203], [0.5415, 0.0385], [0.7215, 0.058], [0.9015, 0.0772], [1.0815, 0.0952]], "one_layer_as_it_lies_in_the_joint": {"method": "HSE06 plus r²SCAN's spin–orbit shift", "band_gap_eV": 2.1}, "bilayer": {"method": "HSE06 plus r²SCAN's spin–orbit shift", "band_gap_eV": 1.99}}, "structure_before_relaxing": {"lattice_angstrom": [[6.8045, 0.0, 0.0], [-3.4117, 5.9347, 0.0], [0.0, 0.0, 25.92]], "symbols": ["Nb", "Br", "Br", "Se", "Se", "Br", "Se", "Se", "Nb", "Br", "Nb", "Br", "Br", "Se", "Se", "Br", "Se", "Se", "Nb", "Br"], "positions_angstrom": [[0.523, 2.715, 9.427], [2.66, 1.744, 10.961], [6.07, 0.736, 10.96], [0.459, 4.205, 11.624], [2.503, 4.205, 8.526], [5.197, 1.746, 7.898], [-1.453, 4.211, 10.332], [0.591, 4.211, 7.234], [0.527, 5.702, 9.431], [1.803, 0.738, 7.897], [4.46, 0.988, 16.489], [6.597, 0.017, 18.023], [-0.209, 4.944, 18.022], [4.396, 2.479, 18.686], [-0.364, 2.479, 15.588], [2.329, 0.019, 14.96], [2.484, 2.484, 17.394], [4.528, 2.484, 14.296], [4.464, 3.975, 16.493], [2.328, 4.946, 14.959]], "layer": [0, 0, 0, 0, 0, 0, 0, 0, 0, 0, 1, 1, 1, 1, 1, 1, 1, 1, 1, 1]}, "structure": {"lattice_angstrom": [[6.6801, 0.0036, 0.0], [-3.3462, 5.8431, 0.0], [0.0, 0.0, 25.92]], "symbols": ["Nb", "Br", "Br", "Se", "Se", "Br", "Se", "Se", "Nb", "Br", "Nb", "Br", "Br", "Se", "Se", "Br", "Se", "Se", "Nb", "Br"], "positions_angstrom": [[0.498, 2.658, 9.607], [2.586, 1.696, 11.144], [5.945, 0.702, 11.137], [0.422, 4.121, 11.793], [2.468, 4.123, 8.716], [5.093, 1.699, 8.076], [-1.467, 4.124, 10.51], [0.584, 4.126, 7.426], [0.501, 5.589, 9.61], [1.756, 0.706, 8.079], [4.399, 1.001, 16.309], [6.49, 0.042, 17.839], [-0.193, 4.891, 17.842], [4.316, 2.465, 18.492], [-0.314, 2.463, 15.409], [2.301, 0.046, 14.782], [2.432, 2.467, 17.203], [4.478, 2.47, 14.125], [4.402, 3.933, 16.312], [2.313, 4.894, 14.774]], "layer": [0, 0, 0, 0, 0, 0, 0, 0, 0, 0, 1, 1, 1, 1, 1, 1, 1, 1, 1, 1]}, "run_times": ["r²SCAN+rVV10 relaxation of the lattice in the DFT code, 2 runs (20 atoms): 583 to 632 s each on 16 vCPUs (AMD EPYC, Intel Xeon).", "r²SCAN+rVV10 relaxation, 3 runs (10 to 20 atoms): 26 to 155 s each on 16 vCPUs (AMD EPYC).", "r²SCAN+rVV10 single points, 13 runs (20 atoms): 47 to 560 s each on 16 vCPUs (AMD EPYC, Intel Xeon).", "r²SCAN+rVV10 band edges, 4 runs (10 to 20 atoms): 15 to 50 s each on 16 vCPUs (AMD EPYC).", "r²SCAN spin–orbit band edges (10 atoms): 154 s on 16 vCPUs (AMD EPYC).", "HSE06 band edges, 2 runs (10 to 20 atoms): 57 to 669 s each on 16 vCPUs (AMD EPYC, Intel Xeon).", "r²SCAN spin–orbit band edges (20 atoms): 157 s on 60 vCPUs (AMD EPYC)."]}